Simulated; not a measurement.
{"formula": "Hg3UTe2Br6", "space_group": "C2/m", "property": "refractive index and optical absorption", "method": {"name": "r²SCAN+U by independent particles, moved to HSE06's gap, without excitons, local fields, phonons or spin–orbit coupling", "program": "dft", "known_error": "We have no test on magnets, and in our tests on 54 other crystals with direct gaps over 1.2 eV, it missed the refractive index measured below the gap by 3% on average."}, "notes": ["Spin–orbit coupling, which is left out, splits a partly filled f shell, and may change the gap and this spectrum markedly.", "The onsets share the error of HSE06's gap. We have no test on such magnets, and in our tests on four magnetic dioxides of actinides HSE06 missed the measured gap by 0.3 eV on average.", "Coordinates of k are in the reciprocal axes of the conventional cell.", "The remaining notes are on the crystal's structure and ground state.", "The ground state's moments on uranium are the spins alone, without the orbital moments that spin–orbit coupling brings. The real moments on uranium, and their order, may be quite different, or they may vanish.", "In our tests on UO₂, CeO₂ and CeF₃, the gap in r²SCAN+U was about 1 to 3 eV too narrow (against the measured gaps in Chen and Kaltsoyannis, J. Phys. Chem. C 126, 11426, 2022; Lukens et al., Chemical Science, 2023; and Itoh et al., Journal of Luminescence, 2009).", "With spin–orbit coupling a gap in r²SCAN+U is usually too narrow, so it needn't be nearer the real one than the gap without.", "r²SCAN+U can choose the wrong magnetic order, or give one to a crystal that really has none."], "caution": "The crystal's structure or ground state is in some doubt; see the notes after the results.", "values": {"refractive_index_at_long_wavelengths": 2.29, "electronic_permittivity": 5.26, "refractive_index_at_589_nm": 2.48, "refractive_index_at_589_nm_by_polarisation": {"nearly perpendicular to the ab plane": 2.2, "along b": 2.46, "at 3° from a": 2.74}, "birefringence_at_long_wavelengths": 0.41, "birefringence_at_589_nm": 0.535, "abbe_number": null, "onset_of_direct_absorption_at_1_per_μm_eV": 2.84, "onset_above_band_gap_eV": 0.59, "onset_of_direct_absorption_at_10_per_μm_eV": 3.39, "direct_absorption_at_589_nm_per_μm": 0, "efficiency_of_an_ideal_solar_cell_0.5_μm_thick_by_direct_absorption_percent": 6.0}, "structure": {"cell": {"a": 16.521, "b": 8.022, "c": 7.162, "beta": 115.43}, "sites": [["Hg", "2a", 0, 0, 0], ["Hg", "4e", 0.25, 0.25, 0], ["U", "2d", 0, 0.5, 0.5], ["Te", "4i", 0.1827, 0, 0.15], ["Br", "4i", 0.4061, 0, 0.0623], ["Br", "8j", 0.1119, 0.2502, 0.4804]], "relaxed_in": "r²SCAN+U (U = 1 eV on uranium)", "starting_structure": "a calculated one from the Alexandria database"}, "ground_state": {"method": "r²SCAN+U", "program": "dft", "energy_above_hull_meV_per_atom": 32, "magnetic_order": "ferromagnetic", "kind_of_order_is_decided_in_this_method": false}, "notes_on_the_results": {"notes": ["Every transition is moved up by 0.96 eV, which makes the least direct gap 2.51 eV, as in HSE06. The band gap in HSE06 is 2.25 eV, and without phonons nothing is absorbed between the two.", "The transition across r²SCAN+U's least direct gap, at the zone-boundary point k = (1, 0, 0), is forbidden or nearly so: its Kane energy 2|p|²/m is under 0.01 eV. The first transition at that point whose mean Kane energy is 1 eV or more lies 1.22 eV higher.", "Direct absorption that is under 1 per μm, but can still matter in a thick piece, begins at the least direct gap of 2.51 eV.", "Some polarisation reaches 1 per μm at 2.59 eV, and at 3.10 eV all of them do, a spread of 0.51 eV. The first polarisation lies at 14° from a and the last at 53° from c, 77° apart. In between, the strongest absorption falls back to 0.49 per μm, at 2.76 eV.", "Up to 10 eV, the mean ε₂, smoothed by 0.1 eV, has peaks of 9.2 at 4.1 eV and 5.0 at 6.9 eV.", "The mean index rises by 0.1929 from 656 to 486 nm, for an Abbe number of 7.7, which doesn't count, since the crystal absorbs at or near those wavelengths.", "Sunlight (AM1.5G) offers 9.7 mA/cm² above the band gap of 2.25 eV, of which a film 500 nm thick on a mirror, with no reflection at its front, absorbs 3.4 by direct transitions. With only the radiative loss of a perfect absorber with that gap, a film's efficiency would be 6.0%.", "In a magnet one shift for all transitions is crude, and those within an ion's own shell, which colour many such crystals, are missing. With uranium, spin–orbit coupling could lower the edge by anything from almost nothing to about 1.2 eV, and no value from this spectrum is corrected for that. If p, d or f levels of Hg, uranium and Te form a band edge, spin–orbit coupling mixes them, which can brighten a weak or forbidden transition, though not one that parity forbids, and can shrink the spread between polarisations. r²SCAN+U misplaces the f levels of uranium, so the transitions from or to them are unreliable.", "The remaining notes are on the crystal's structure and ground state.", "The magnetic order is undecided, since the lowest states are too close to rank with confidence. The spins lie 7.2 Å or more apart and hardly couple, so they would be paramagnetic at all but the lowest temperatures.", "The gap depends on the order: in r²SCAN+U and on the same k-points, another state, with opposed spins and no net moment, has a gap that is 0.09 eV wider."]}, "run_times": {"this_property": ["HSE06 single point with band energies, 2 runs (12 atoms, 16 k-points, bands at 7 k-points, spin-polarised): 7.2 to 42 min each on 16 vCPUs (Intel Xeon).", "PBEsol+U single point, 3 runs (12 atoms, 6 k-points, spin-polarised): 11 s to 2.0 min each on 4 vCPUs (Intel Xeon), summing to 3.2 min.", "PBEsol+U search for the lowest filling of the orbitals (12 atoms, 6 k-points, spin-polarised, light settings): 3.0 min on 4 vCPUs (Intel Xeon).", "r²SCAN+U single point with independent-particle optics, 2 runs (12 atoms, 128 k-points, spin-polarised): 2.0 min (1 k-point for the optics, 37 empty bands) and 12 min (85 empty bands, k·p interpolation between the k-points) on 16 vCPUs (Intel Xeon).", "Together these used 17 vCPU-hours."]}}